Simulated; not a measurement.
{"formula": "Ca2MgO3", "space_group": "Immm", "property": "electric field gradients and quadrupole couplings", "method": {"name": "r²SCAN", "program": "dft", "known_error": "In our tests on 74 crystals, 83 quadrupole couplings of various elements lay typically 10% from the measured ones, and within 25% four times in five, though small ones can be far off."}, "notes": ["The gradients are for atoms at rest. Vzz is the tensor's principal value of largest size. A coupling is the size of eQVzz/h, for the isotope's tabulated quadrupole moment Q (Stone, IAEA, INDC(NDS)-0833, 2021). A site's number counts its element's sites in the structure's order.", "The remaining notes are on the crystal's structure and ground state.", "The gap in r²SCAN is typically 20 to 30% too narrow, by our tests."], "caution": "Some of these results are doubtful; see the notes after them.", "values": {"sites": {"Ca": {"Vzz_1e21_V_per_m2": 0.9, "asymmetry": 0.26, "isotope": "43Ca", "quadrupole_coupling_size_MHz": 0.891, "highest_NQR_line_MHz": 0.19}, "Mg": {"Vzz_1e21_V_per_m2": 1.29, "asymmetry": 0.57, "Vzz_axis": "along b (towards a neighbouring O)", "isotope": "25Mg", "quadrupole_coupling_size_MHz": 6.2, "highest_NQR_line_MHz": 1.76}, "O1": {"Vzz_1e21_V_per_m2": 4.0, "asymmetry": 0.35, "isotope": "17O", "quadrupole_coupling_size_MHz": 2.47, "highest_NQR_line_MHz": 0.725}, "O2": {"Vzz_1e21_V_per_m2": -1.9, "asymmetry": 0.85, "isotope": "17O", "quadrupole_coupling_size_MHz": 1.18, "highest_NQR_line_MHz": 0.319}}}, "structure": {"cell": {"a": 3.237, "b": 4.675, "c": 9.793}, "sites": [["Ca", "4i", 0, 0, 0.3343], ["Mg", "2a", 0, 0, 0], ["O", "2d", 0.5, 0, 0.5], ["O", "4j", 0.5, 0, 0.1514]], "relaxed_in": "r²SCAN", "starting_structure": "a calculated one from the Alexandria database"}, "ground_state": {"method": "r²SCAN", "program": "dft", "energy_above_hull_meV_per_atom": 94, "magnetic_order": "none"}, "notes_on_the_results": {"notes": ["Where the asymmetry is near 1, Vzz's sign and axis say little."]}, "run_times": {"this_property": ["r²SCAN single point with electric field gradients (6 atoms, 480 k-points): 6 s on 4 vCPUs (AMD EPYC)."]}}